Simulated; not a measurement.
{"formula": "La4Au3Ga", "space_group": "Pmm2", "property": "optical response and colour of a metal", "method": {"name": "r²SCAN", "program": "dft", "known_error": "In our tests on 21 metals, its reflectance near 633 nm missed the measured one by 4 percentage points in the median, but by 19 to 28 in copper, TiN and AuAl₂, and in an earlier test by 38 in VN."}, "notes": ["The spectrum is that of independent particles, without local fields or spin–orbit coupling. The free electrons' damping isn't calculated, but taken as 0.1 eV. The transitions between bands are smeared by 0.1 eV, and their lifetimes, which would smooth peaks and dips, are left out.", "A reflectance is a flat surface's at normal incidence, and the colour is that of its mirror reflection in daylight. They and ε are means over polarisations. The film is free-standing and has that mean ε, and the sunlight is AM1.5G. The sphere is far smaller than the wavelength, and a value for a range is a mean over photon energy.", "r²SCAN puts the filled d bands of Au too high, so any transitions from them begin too low, in a true metal by some tenths of an eV. r²SCAN misplaces the f levels of La, so the transitions from or to them are unreliable.", "The lowest plasmon is taken as the first energy at which ε₁ rises through zero with an ε₂ under 2, or under 5 if that zero is sharp. The strongest peak of energy loss can lie far higher. Over 8 eV ε₁ often grazes zero, so the plasmon can be many eV wide, and another zero could have counted. Its energy hasn't been tested against measurement."], "values": {"unscreened_plasma_energy_of_free_electrons_eV": 3.17, "least_unscreened_plasma_energy_over_polarisations_eV": 2.19, "polarisation_of_plasmon_and_onset": "along a", "lowest_plasmon_eV": 12.02, "interband_onset_eV": null, "reflectance_percent": {"450 nm": 48, "550 nm": 59, "633 nm": 60, "650 nm": 59}, "permittivity_at_633_nm": {"ε1": -6.9, "ε2": 16}, "interband_ε2": {"0.5 eV": 70, "0.75 eV": 49, "1 eV": 39, "1.25 eV": 27, "1.5 eV": 20, "2 eV": 15, "3 eV": 5.4, "5 eV": 7.7}, "plasmonic_quality_−ε1/ε2_at_633_nm": 0.44, "colour_CIELAB": {"L*": 81, "a*": -3, "b*": 10, "C*": 10}, "sunlight_absorbed_by_an_opaque_piece_percent": 39, "daylight_through_a_10_nm_film_percent": 34, "width_of_hyperbolic_range_eV": 0.0, "absorption_of_a_small_sphere_in_water_um2_per_um3": {"400 to 700 nm": 30, "700 to 1350 nm": 5.8}, "mean_interband_ε2_from_800_to_2500_nm": 39}, "structure": {"cell": {"a": 4.097, "b": 4.716, "c": 11.55}, "sites": [["La", "1a", 0, 0, 0], ["La", "1b", 0, 0.5, 0.2723], ["La", "1c", 0.5, 0, 0.5024], ["La", "1d", 0.5, 0.5, 0.7741], ["Au", "1a", 0, 0, 0.7223], ["Au", "1b", 0, 0.5, 0.5507], ["Au", "1c", 0.5, 0, 0.2194], ["Ga", "1d", 0.5, 0.5, 0.0565]], "relaxed_in": "r²SCAN", "starting_structure": "a calculated one from the Alexandria database"}, "ground_state": {"method": "r²SCAN", "program": "dft", "energy_above_hull_meV_per_atom": 35, "magnetic_order": "none"}, "notes_on_the_results": {"notes": ["The free electrons' plasma energy is 3.17 eV (3.9 along a, 3.2 along b and 2.2 along c). The plasmon is given for light polarised along a, where the crystal conducts best. That polarisation's ε₁ first rises through zero at 3.35 eV, but with an ε₂ of 4.5 that is too damped to count as a plasmon. With such a loss a zero counts only if its width is under a fifth of its energy, and this one's width is 1.54 eV. The lowest zero that is sharp, or has little loss, is the plasmon at 12.02 eV.", "Up to 8 eV, the mean ε₂ of the transitions between bands has a local peak of 7.7 at 4.9 eV. For light polarised along a, the ε₂ of the transitions between bands is already over 1 at 0.3 eV, the lowest energy that is looked at, so no onset is given. A clear window, in which it stays under 1 just above the plasmon, is looked for only where the plasmon lies under 5 eV.", "At 633 nm, by axis, ε is −8.2 + 15i along a, −3.4 + 13i along b and −9.0 + 19i along c. Depending on the polarisation, it reflects 62% along a, 53% along b and 64% along c, a contrast of 11 points.", "Between 0.5 and 5 eV, a small sphere of it in water absorbs with its most prominent peak at 2.92 eV, where its cross-section for each volume is 50 μm² per μm³ and ε is −2.2 + 5.4i for the polarisation that absorbs most. The sphere's plasmon needs ε₁ near −3.5 and a small ε₂.", "From 4.57 eV to 5.73 eV, ε₁ is negative for one polarisation and positive for another, and that is the widest of several such stretches. But to count as hyperbolic it has to be larger in size than ε₂ in both, and no such range is 0.05 eV wide. Within that stretch it comes nearest at 5.36 eV, where ε is −0.97 + 7.8i along a, −0.83 + 7.7i along b and 0.81 + 6.2i along c."]}, "run_times": {"this_property": ["r²SCAN single point with independent-particle optics (8 atoms, 288 k-points, 144-point k-mesh for the optics, 170 bands, k·p interpolation between the k-points): 2.8 min on 4 vCPUs (AMD EPYC)."]}}